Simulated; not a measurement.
{"formula": "CaAu2Bi", "space_group": "Amm2", "property": "relaxed structure and formation energy", "method": {"name": "r²SCAN", "program": "dft", "known_error": "On compounds other than oxides and halides in our tests, it missed measured formation enthalpies by 0.06 eV per atom and volumes by 1.6% on average. Its competing phases and elements may have used any of our builds. Put on one zero, their energies agreed within 0.13 meV per atom in nine of ten, but about one magnetic run in fifty ended in another state."}, "notes": ["The values with spin–orbit coupling rest on a further run, with no atom moved. All the others leave it out. In our tests on four compounds of Pb, formation energies lay 0.12 eV per atom below measured enthalpies on average without the coupling, and 0.03 below with it.", "The hull is built from a list of measured and predicted phases of these elements, in the same method. Most of those were relaxed by a learned potential and then loosely by DFT, which in a few left the potential's cell as it was.", "In our tests the cohesive energies of 22 transition metals missed by 0.4 eV per atom on average, and a compound carries its elements' errors in proportion.", "Without spin–orbit coupling, which lowers free atoms of Tl, Pb, Bi and Po, the cohesive energy is too high.", "The states at the Fermi level are averaged over about 0.1 eV.", "A label such as Au1 counts that element's sites, in the structure's order.", "The formation energy is relative to fcc Ca, fcc Au and rhombohedral Bi.", "Our list of phases has no other structure of this formula, so none was compared."], "values": {"formation_energy_eV_per_atom": -0.51, "energy_above_hull_meV_per_atom": 114, "cohesive_energy_eV_per_atom": 3.31, "band_gap_eV": 0.0, "states_at_fermi_level_per_eV_per_atom": 0.43, "unenhanced_sommerfeld_coefficient_mJ_per_K2_per_mol_of_atoms": 1.01, "density_g_per_cm3": 10.91, "volume_Å3_per_atom": 24.46, "magnetic_order": "none", "formation_energy_with_spin_orbit_eV_per_atom": -0.484, "band_gap_with_spin_orbit_eV": 0.0, "states_at_fermi_level_with_spin_orbit_per_eV_per_atom": 0.42, "dimensions_of_bonding": 3, "is_polar": true, "nearest_neighbours_Å": {"Au–Au": 2.83, "Au–Bi": 2.91, "Ca–Au": 3.04}, "neighbours": {"Ca": "7 Au (1 at 3.04, 4 at 3.07 and 2 at 3.15 Å) and 6 Bi (4 at 3.78 and 2 at 3.84 Å)", "Au1": "2 Au at 2.83 Å, 3 Ca (1 at 3.04 and 2 at 3.15 Å) and 4 Bi at 3.10 Å", "Au2": "2 Au at 2.83 Å, 3 Bi (1 at 2.91 and 2 at 3.24 Å) and 4 Ca at 3.07 Å", "Bi": "7 Au (1 at 2.91, 4 at 3.10 and 2 at 3.24 Å) and 6 Ca (4 at 3.78 and 2 at 3.84 Å)"}, "lowest_mixture_of_other_formulas": [{"formula": "CaAuBi", "space_group": "F-43m", "share_of_atoms": 0.6, "formation_energy_eV_per_atom": -0.813, "structure_is_from": "the Materials Project"}, {"formula": "CaAu6", "space_group": "C2/c", "share_of_atoms": 0.35, "formation_energy_eV_per_atom": -0.388, "structure_is_from": "OQMD"}, {"formula": "Bi", "share_of_atoms": 0.05}], "energy_above_that_mixture_meV_per_atom": 114}, "structure": {"cell": {"a": 4.407, "b": 4.085, "c": 10.871}, "sites": [["Ca", "2a", 0, 0, 0], ["Au", "2a", 0, 0, 0.2796], ["Au", "2b", 0.5, 0, 0.4431], ["Bi", "2b", 0.5, 0, 0.7111]], "relaxed_in": "r²SCAN", "before_relaxation": {"source": "a calculated one from the Open Quantum Materials Database", "space_group": "Amm2", "cell": {"a": 4.587, "b": 3.853, "c": 11.052}, "sites": [["Ca", "2a", 0, 0, 0], ["Au", "2a", 0, 0, 0.2782], ["Au", "2b", 0.5, 0, 0.4385], ["Bi", "2b", 0.5, 0, 0.7058]]}}, "notes_on_the_results": {"notes": ["DFT reaches this structure both by itself and after a learned potential has taken the relaxation's first steps. No distortion of lower symmetry was looked for, except any that an order of spins or orbitals brings, so the crystal may be unstable against one.", "No lower state came from starting with parallel or opposed spins."]}, "run_times": {"relaxation_and_ground_state": ["The learned potential PET-MAD, first guess at the structure, which DFT may not use (4 atoms): 15 s on 4 vCPUs (Intel Xeon).", "r²SCAN single point, 9 runs: from 10 s (4 atoms, 320 k-points, light settings) to 44 s (8 atoms, 160 k-points, spin-polarised, light settings) on 4 vCPUs (Intel Xeon), summing to 3.2 min.", "r²SCAN single point, 2 runs (8 atoms, 192 k-points, spin-polarised, light settings): 6 to 15 s each on 16 vCPUs.", "r²SCAN relaxation, 2 runs (4 atoms): 14 s (144 k-points, 5 steps) and 32 s (420 k-points, 7 steps) on 4 vCPUs (Intel Xeon).", "r²SCAN relaxation (4 atoms, 2,112 k-points, 7 steps): 63 s on 16 vCPUs (Intel Xeon).", "r²SCAN single point with band energies (4 atoms, 480 k-points, bands at 358 k-points): 29 s on 4 vCPUs (Intel Xeon).", "r²SCAN single point with density of states (4 atoms, 1,755 k-points): 59 s on 4 vCPUs (Intel Xeon).", "r²SCAN+SOC single point with density of states (4 atoms, 1,755 k-points): 65 s on 16 vCPUs (Intel Xeon).", "Together these used 62 vCPU-minutes."]}}